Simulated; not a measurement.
{"subject": "Segregation of W to the coincidence interface of Rh(111) with N-terminated wurtzite AlN(000-1)", "series": ["Guests at the coincidence interface of Rh(111) with N-terminated wurtzite AlN(000-1), in which the guest changes", "W at the interfaces of Rh (fcc), in which the other material or the faces that meet changes"], "method": "Plane-wave PAW r²SCAN, at a cutoff of 510 eV, with no spin–orbit coupling, zero-point energy or entropy. The periodic cell has 156 sites and one guest for every 0.75 nm² of the interface, 9.3 Å from its images. Its size is fixed, and its second interface, whose atoms are held, is 15.3 Å away across the Rh. The learned potential PET-MAD proposed forms at the interface from 19 starts. r²SCAN relaxed 4 of those forms, mostly the likeliest to be lowest. The perfect crystal, in a cell of 108 sites, was searched likewise. The starts had the guest both on sites and in holes, and an atom that it replaces goes to the perfect crystal. A guest beside a vacancy wasn't tried, and a large one may lie lower there. Nor was it tried on the sites of the AlN or inside that, where it may lie lower. Relaxations ran to 0.015 eV/Å, looser than the program's default, on 6 k-points with a Gaussian smearing of 0.25 eV. Each energy is a single point on 30 k-points, at a smearing of 0.15 eV, with a search for lower electronic states, extrapolated to no smearing. In those the program solves a few k-points and interpolates to the rest, which isn't its default, and the search's trials take a coarser mesh. The other cells' meshes are about as dense. The other methods are such single points on r²SCAN's lowest structures, scaled to their own volume of Rh: PBEsol (480 eV, lengths × 0.9943) and RPBE (480 eV, lengths × 1.0142). Neighbours are an element's atoms up to 1.25 times as far as its nearest. A segregation energy is a form's energy less that of the guest's lowest form in the perfect crystal, so a negative one means that the interface binds it. Whether the guest would dissolve or precipitate isn't tested.", "known_errors": "In our tests on 6 cases at interfaces, twice the area moved the lowest segregation energy by 0.04 eV on average (8% of the mean size, and at most 0.11 eV), and the change in the work of separation by 0.07 eV on average (8% of the mean size, and at most 0.18 eV). Harder searches on other potentials found a form over 0.05 eV lower, in the bulk or at the interface, in none of 20 random cases, and on the faces in 4 of 20. None of those tests had a compound wire or SiO2. ", "lab_check": "Too few measurements could be compared to pass or fail our segregation energies at interfaces. Against the only one, a loosely measured enthalpy at Al's interface with Al₂O₃, r²SCAN bound the guest too weakly, by 57% of the measured size.", "clean_interface": {"method": "r²SCAN", "surface_cells_of_wire_and_partner": [4, 3], "angle_between_their_shortest_lattice_vectors_deg": 30.0, "wire_strain_percent": 0, "partner_principal_strains_percent": [-0.1, -0.1], "wire_thickness_A": 15.3, "partner_thickness_A": 10.3, "wire_atoms_in_a_full_layer": 12, "wire_atoms_added_at_the_interface": 0, "wires_outer_layers": [{"atoms": 12, "spacing_from_the_partners_first_layer_A": 2.05}], "pairs_across_the_interface": {"Rh-Al": {"shortest_A": 2.76, "within_3.16_A": {"pairs_per_nm2": 12.0, "mean_A": 2.76}}, "Rh-N": {"shortest_A": 2.16, "within_2.56_A": {"pairs_per_nm2": 12.0, "mean_A": 2.16}}}, "work_of_separation_J_m2": 3.17, "work_of_parting_one_layer_within_the_wire_J_m2": 4.23, "found_by": "learned potentials' searches over translations and the number of the wire's atoms, with the lowest forms relaxed in r²SCAN. The orientation and termination were chosen, and the interface was kept sharp."}, "in_the_perfect_crystal": [{"form": "in place of Rh", "r²SCAN": {"site_without_the_guest": {"neighbours": "12 Rh at a mean 2.69 Å", "Voronoi_volume_A3": 13.7}, "guest_to_neighbours_A": {"Rh": [2.67, 2.67, 2.67, 2.67, 2.67, 2.67, 2.67, 2.67, 2.67, 2.67, 2.67, 2.67]}, "guest_Voronoi_volume_A3": 13.5, "largest_move_of_the_host_A": 0.03, "guest_Bader_charge_e": 1.19, "guest_Hirshfeld_moment_muB": 0.0}, "PBEsol": {"guest_Hirshfeld_moment_muB": 0.0}, "RPBE": {"guest_Hirshfeld_moment_muB": 0.0}}], "at_the_interface": [{"form": "in place of Rh, 3.2 Å from the plane", "such_places_per_nm2": 11.99, "r²SCAN": {"site_without_the_guest": {"neighbours": "12 Rh at a mean 2.68 Å", "Voronoi_volume_A3": 13.6}, "guest_to_neighbours_A": {"Rh": [2.57, 2.6, 2.63, 2.66, 2.66, 2.66, 2.68, 2.69, 2.7, 2.71, 2.71, 2.72]}, "guest_Voronoi_volume_A3": 13.4, "largest_move_of_the_host_A": 0.04, "guest_Bader_charge_e": 1.21, "guest_Hirshfeld_moment_muB": 0.0, "segregation_energy_eV": -0.27}, "PBEsol": {"guest_Hirshfeld_moment_muB": 0.0}, "RPBE": {"guest_Hirshfeld_moment_muB": 0.0}}, {"form": "in place of Rh, 3.2 Å from the plane", "such_places_per_nm2": 4.0, "r²SCAN": {"site_without_the_guest": {"neighbours": "12 Rh at a mean 2.69 Å", "Voronoi_volume_A3": 13.7}, "guest_to_neighbours_A": {"Rh": [2.62, 2.62, 2.62, 2.64, 2.64, 2.64, 2.7, 2.7, 2.7, 2.74, 2.74, 2.74]}, "guest_Voronoi_volume_A3": 13.5, "largest_move_of_the_host_A": 0.04, "guest_Bader_charge_e": 1.2, "guest_Hirshfeld_moment_muB": 0.0, "segregation_energy_eV": -0.23}}, {"form": "in place of Rh, 1.1 Å from the plane (the roomiest site)", "such_places_per_nm2": 4.0, "r²SCAN": {"site_without_the_guest": {"neighbours": "9 Rh at a mean 2.66 Å, 3 N at a mean 2.79 Å and 3 Al at a mean 3.21 Å", "Voronoi_volume_A3": 13.8}, "guest_off_that_site_A": 0.5, "guest_to_neighbours_A": {"N": [2.31, 2.31, 2.31], "Rh": [2.6, 2.6, 2.6, 2.82, 2.82, 2.82, 2.97, 2.97, 2.97], "Al": [2.9, 2.9, 2.9]}, "guest_Voronoi_volume_A3": 12.9, "largest_move_of_the_host_A": 0.13, "guest_Bader_charge_e": 1.44, "guest_Hirshfeld_moment_muB": 0.0, "segregation_energy_eV": 0.11}}, {"form": "in place of Rh, 1.0 Å from the plane (the tightest site)", "such_places_per_nm2": 11.99, "r²SCAN": {"site_without_the_guest": {"neighbours": "1 N at a mean 2.16 Å, 9 Rh at a mean 2.69 Å and 3 Al at a mean 3.21 Å", "Voronoi_volume_A3": 13.4}, "guest_to_neighbours_A": {"N": [2.07], "Rh": [2.53, 2.55, 2.64, 2.65, 2.65, 2.69, 2.7, 2.74, 2.86]}, "guest_Voronoi_volume_A3": 13.0, "largest_move_of_the_host_A": 0.11, "guest_Bader_charge_e": 1.36, "guest_Hirshfeld_moment_muB": 0.0, "segregation_energy_eV": 0.16}}], "lowest_form": {"segregation_energy_eV": {"r²SCAN": -0.27, "PBEsol": -0.28, "RPBE": -0.26}, "agreement": "The methods agree on the sign. In r²SCAN, PBEsol and RPBE the interface binds the guest. They span 0.02 eV, or 7% of the largest."}, "cohesion": {"method": "The cell is parted between its two materials by 13 Å of vacuum, with a dipole correction, and relaxed. The change in the work of separation is the guest's energy on the faces less that in its lowest form at the interface (Rice and Wang's measure), so a positive one strengthens it and a negative one embrittles it. This is ideal brittle parting, with no plasticity, and it matters only as far as the guest gathers there. r²SCAN relaxed 2 of the potential's forms on the faces. The two materials stay joined at the cell's second interface.", "lab_check": "This sort missed its lab check, of the sign of a guest's effect on adhesion. With the guest in the lowest form that counted on either face, r²SCAN (in some cases r²SCAN+rVV10) had the right sign in 12 of 13 cases where it lowers a measured adhesion, and in 6 of 11 where it raises one (3 of 11 before we found values on oxides' faces unsound, and stopped counting them). With the guest kept on the wire's face those were 9 of 13 and 9 of 11. Most of the measurements are loose, and a bare face can be far more reactive than a real one.", "doubts": ["Some of these results are doubtful; see the notes after them."], "with_the_guest_on_the_face_of_the_wire": {"form": "in place of Rh, 2.1 Å beneath the outermost plane of the face of Rh", "r²SCAN": {"site_without_the_guest": {"neighbours": "12 Rh at a mean 2.68 Å", "Voronoi_volume_A3": 13.5}, "guest_to_neighbours_A": {"Rh": [2.6, 2.6, 2.6, 2.66, 2.66, 2.66, 2.66, 2.66, 2.66, 2.73, 2.73, 2.73]}, "guest_Voronoi_volume_A3": 13.3, "largest_move_of_the_host_A": 0.03, "guest_Bader_charge_e": 1.24, "guest_Hirshfeld_moment_muB": 0.03, "change_in_work_function_eV": -0.05, "segregation_energy_eV": -0.37}, "PBEsol": {"guest_Hirshfeld_moment_muB": 0.0}, "RPBE": {"guest_Hirshfeld_moment_muB": 0.0}, "change_in_work_of_separation_eV_per_guest": {"r²SCAN": -0.1, "PBEsol": -0.08, "RPBE": -0.09}, "at_this_coverage": {"r²SCAN": {"J_m2": -0.02, "percent_of_the_clean_work": -0.7}}, "agreement": "The methods agree on the sign. In r²SCAN, PBEsol and RPBE it lowers the work of this parting, which isn't the easiest. They span 0.02 eV, or 20% of the largest."}, "with_the_guest_on_the_face_of_the_other_material": {"form": "added, 1.0 Å beyond the outermost plane of the face of AlN", "r²SCAN": {"guest_to_neighbours_A": {"N": [1.85, 1.85, 1.85]}, "largest_move_of_the_host_A": 0.38, "guest_Bader_charge_e": 1.92, "guest_Hirshfeld_moment_muB": 0.87, "change_in_work_function_eV": -0.13, "segregation_energy_eV": -0.43}, "PBEsol": {"guest_Hirshfeld_moment_muB": 0.82}, "RPBE": {"guest_Hirshfeld_moment_muB": 0.86}, "change_in_work_of_separation_eV_per_guest": {"r²SCAN": -0.16, "PBEsol": -1.19, "RPBE": -0.74}, "at_this_coverage": {"r²SCAN": {"J_m2": -0.03, "percent_of_the_clean_work": -1.1}}, "agreement": "The methods agree on the sign. In r²SCAN, PBEsol and RPBE it lowers the work of separation of the interface. They span 1.03 eV, or 87% of the largest."}, "notes_on_the_results": {"doubts": ["In r²SCAN, PBEsol and RPBE, on the faces, the cell without the guest is magnetic, and the guest can change its moments."]}}, "structure": {"about": "The lowest form at the interface, relaxed in r²SCAN, in Å, from the guest outwards. The interface is normal to z.", "cell": [[8.062, 4.655, 0.0], [-8.062, 4.655, 0.0], [0.0, 0.0, 25.619]], "atoms": "W 0.00 0.00 0.00; Rh -1.32 -0.78 2.07; Rh 1.26 -0.79 2.14; Rh -1.32 2.28 -0.03; Rh 2.66 -0.04 -0.05; Rh 1.37 2.28 -0.04; Rh -1.29 -2.33 -0.05; Rh -2.68 -0.04 -0.06; Rh 1.35 -2.33 -0.04; Rh -1.32 0.76 -2.23; Rh 1.35 0.76 -2.23; Rh 0.01 -1.55 -2.22; Rh 0.05 1.68 2.13; Rh -2.62 1.45 2.15; Rh 2.76 1.44 2.15; Rh 0.00 3.10 -2.24; Rh -2.69 -1.56 -2.25; Rh 2.70 -1.56 -2.25; Rh 0.06 -3.21 2.15; N 0.46 -0.79 4.15; Rh -2.63 -3.01 2.14; Rh 4.05 -0.79 2.04; Rh -3.99 2.31 -0.06; Rh 2.76 -3.02 2.14; Rh -0.01 4.62 -0.05; Rh 4.04 2.31 -0.04; Rh -4.02 0.76 -2.23; Rh -2.68 3.09 -2.25; Rh 2.69 3.08 -2.25; Rh 4.05 0.77 -2.25; Rh 0.01 1.54 -4.43; Rh -1.33 -0.79 -4.43; Rh 1.35 -0.79 -4.43; Rh -4.15 -0.79 2.14; Al -0.45 0.76 4.71; N -2.25 0.78 4.17; N 0.44 2.29 4.19; N 3.13 0.78 4.17; Al -0.45 -2.34 4.71; Al 2.24 -0.79 4.71; N -2.25 -2.36 4.17; Rh 5.37 0.01 -0.05; Rh -5.38 0.01 -0.06; Rh -2.69 1.55 -4.46; Rh 2.70 1.55 -4.46; Rh 0.01 -3.13 -4.46; N 0.44 -3.87 4.17; Al -3.13 -0.79 4.71; Al 2.24 2.32 4.71; N 3.12 -2.35 4.16; Rh -1.34 3.86 -4.44; Rh 1.35 3.86 -4.44; Rh -4.02 -0.78 -4.44; Rh 4.03 -0.78 -4.44; Al -0.44 3.86 4.71; Al -3.14 2.32 4.70; N -4.91 -0.79 4.16; Rh 0.00 -0.01 -6.63; N -0.45 0.75 6.62; Al 4.93 0.75 4.71; Rh 6.61 -0.78 2.14; N -0.45 -2.33 6.61; N 2.25 -0.79 6.62; Rh -6.70 -0.77 2.05; Rh -6.71 0.76 -2.25; Rh 6.73 0.76 -2.23; Rh -5.37 1.54 -4.44; Rh 5.39 1.54 -4.44; Rh -2.68 -0.02 -6.64; Rh 1.36 2.32 -6.64; Rh -1.33 -2.34 -6.64; Rh -1.34 2.32 -6.65; Rh 2.69 -0.02 -6.64; Rh 1.35 -2.34 -6.64; N 5.85 -0.79 4.16; Al 0.45 -0.79 7.20; N -3.13 -0.79 6.62; N 2.24 2.32 6.62; Al -5.82 0.76 4.71; Al 0.45 2.31 7.20; Al -2.24 0.76 7.20; N -0.44 3.87 6.62; N -3.14 2.32 6.61; Al 3.14 0.77 7.20; Al -2.24 -2.34 7.20; Rh 0.01 4.64 -6.64; Rh -4.02 2.32 -6.64; Rh 4.04 2.32 -6.64; Al 3.14 -2.34 7.20; Al 0.45 -3.89 7.20; N 4.93 0.75 6.62; Rh -5.37 -0.01 -6.64; Rh 5.38 -0.01 -6.64; Al -4.92 -0.79 7.20; N -5.82 0.76 6.61; Rh 1.35 0.76 -8.81; Rh 0.01 -1.54 -8.82; Rh -1.36 0.76 -8.83; N 0.45 -0.79 9.10; Al 5.83 -0.79 7.20; Rh 0.02 3.08 -8.82; Rh -2.67 -1.58 -8.82; Rh 2.71 -1.58 -8.82; N 0.45 2.32 9.10; N -2.24 0.76 9.10; N -2.23 -2.34 9.10; N 3.14 0.76 9.10; Rh -4.02 0.76 -8.81; Rh 4.02 0.76 -8.83; Al -0.44 0.77 9.69; Rh -2.67 3.11 -8.83; N 3.14 -2.34 9.10; N 0.45 -3.89 9.10; Al 2.24 -0.79 9.69; Al -0.44 -2.34 9.69; Al 2.25 2.31 9.69; Al -3.13 -0.79 9.69; N -4.92 -0.79 9.10; Al -0.44 3.87 9.69; Al -3.13 2.31 9.69; Rh -5.36 -1.55 -8.83; N 5.83 -0.79 9.10; Al 4.93 0.76 9.69; Rh 0.01 1.54 -11.00; Rh 1.35 -0.79 -11.00; Rh 6.72 0.76 -8.82; Rh -6.73 0.76 -8.83; Rh -1.34 -0.79 -11.05; Al -5.82 0.77 9.69; Rh -2.68 1.54 -11.00; Rh 2.69 1.54 -11.00; Rh 0.00 -3.11 -11.00; N -0.44 0.77 11.59; Rh -1.33 3.87 -11.00; Rh -4.02 -0.78 -11.00; Rh 1.35 3.87 -11.05; Rh 4.04 -0.79 -11.05; N 2.24 -0.79 11.59; N -0.44 -2.34 11.59; N 2.25 2.31 11.59; N -3.14 -0.79 11.59; N -3.12 2.31 11.59; N -0.45 3.87 11.59; Al 0.43 -0.79 12.22; Rh -5.37 1.54 -11.00; Rh 5.38 1.54 -11.00; Al -2.22 0.75 12.22; Al 0.47 2.33 12.22; N 4.94 0.77 11.59; Al -2.22 -2.32 12.22; Al 3.15 0.75 12.22; Al 3.15 -2.32 12.22; Al 0.47 -3.91 12.22; N -5.81 0.77 11.59; Al -4.94 -0.79 12.22; Al 5.81 -0.79 12.22"}, "run_times": ["relaxations with the learned potential PET-MAD, which propose the guest's sites, 3 runs (108 to 156 atoms): 104 to 240 s each on 16 vCPUs (AMD EPYC).", "r²SCAN relaxation, 10 runs (108 to 156 atoms): 135 to 585 s each on 8 vCPUs (AMD EPYC, AMD EPYC 9755, Intel Xeon 6975P-C).", "r²SCAN single point, with a search for lower electronic states, in the DFT code, 2 runs (108 to 156 atoms): 35 to 165 s each on one H200.", "r²SCAN single point, with a search for lower electronic states, in the DFT code, 2 runs (108 to 156 atoms): 290 to 1,089 s each on 16 vCPUs (AMD EPYC).", "PBEsol stresses of the perfect crystal, for its lattice, in the DFT code (1 atoms): 6 s on 16 vCPUs (AMD EPYC).", "PBEsol single point, with a search for lower electronic states, in the DFT code (108 atoms): 209 s on 16 vCPUs (Intel Xeon).", "PBEsol single point, with a search for lower electronic states, in the DFT code, 4 runs (108 to 157 atoms): 25 to 98 s each on one H100.", "RPBE stresses of the perfect crystal, for its lattice, in the DFT code (1 atoms): 5 s on 16 vCPUs (AMD EPYC).", "RPBE single point, with a search for lower electronic states, in the DFT code (108 atoms): 642 s on 16 vCPUs (Intel Xeon).", "RPBE single point, with a search for lower electronic states, in the DFT code, 3 runs (108 to 156 atoms): 24 to 33 s each on one H200.", "r²SCAN single point, with a search for lower electronic states, in the DFT code, 7 runs (156 to 157 atoms): 54 to 381 s each on one H100.", "PBEsol single point, with a search for lower electronic states, in the DFT code, 2 runs (156 atoms): 25 to 29 s each on one H200.", "RPBE single point, with a search for lower electronic states, in the DFT code, 3 runs (156 to 157 atoms): 30 to 116 s each on one H100.", "r²SCAN relaxation (156 atoms): 34 s on one H200.", "r²SCAN relaxation, 4 runs (156 to 157 atoms): 34 to 87 s each on one H100."]}